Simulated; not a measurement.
{"formula": "BiSbCl", "space_group": "C2/m", "property": "spin–orbit splittings at the band edges", "method": {"name": "r²SCAN with spin–orbit coupling", "program": "dft", "known_error": "In our tests on 11 semiconductors with no atom heavier than tellurium, r²SCAN's split-off energies were typically 5% under the measured ones (in Carrier and Wei, arXiv:cond-mat/0403409), while its gaps are usually too narrow, and its spin splittings have had only one test against measurement (Sakano et al., arXiv:1205.3005)."}, "notes": ["The bands, and so the gap, were made self-consistent with spin–orbit coupling, with no atom moved.", "The crystal has an inversion, which with time reversal keeps every level twofold, so no band's spins are split.", "Coordinates of k are in the reciprocal axes of the conventional cell.", "The remaining notes are on the crystal's structure and ground state.", "The ground state's two gaps alone don't show whether spin–orbit coupling has inverted the bands.", "Without spin–orbit coupling, the gap in r²SCAN+rVV10 of a compound of Pb, Bi or Po can be far wider than the real one, as it is in PbTe and Bi₂Te₃.", "With spin–orbit coupling a gap in r²SCAN+rVV10 is usually too narrow, unless the bands are inverted, so it needn't be nearer the real one than the gap without."], "caution": "Some of these results are doubtful; see the notes after them.", "structure": {"cell": {"a": 11.199, "b": 4.383, "c": 8.656, "beta": 122.41}, "sites": [["Bi", "4i", 0.2086, 0, 0.2168], ["Sb", "4i", 0.1319, 0, 0.5197], ["Cl", "4i", 0.4081, 0, 0.1199]], "relaxed_in": "r²SCAN+rVV10", "starting_structure": "a calculated one from the Alexandria database"}, "values": {"r²SCAN_gap_without_the_coupling_eV": 0.6, "r²SCAN_gap_with_the_coupling_eV": 0.38, "valence_top_at": "near k = (0.96, 0, −0.66)", "conduction_bottom_at": "near k = (1, 0.39, −0.5)", "valence_spin_splitting_meV": 0, "valence_spin_splitting_coefficient_α_eV_Å": 0, "conduction_spin_splitting_meV": 0, "conduction_spin_splitting_coefficient_α_eV_Å": 0}, "ground_state": {"method": "r²SCAN+rVV10", "program": "dft", "energy_above_hull_meV_per_atom": 27, "magnetic_order": "none"}, "notes_on_the_results": {"notes": ["In so narrow a gap the coupling may have inverted the bands, which this calculation doesn't check.", "Without the coupling, neither edge is a threefold level that lies clear of the other bands, so no split-off energy is given."]}, "run_times": {"this_property": ["r²SCAN single point, 2 runs (6 atoms): 6 s (60 k-points) and 13 s (240 k-points) on 4 vCPUs (Intel Xeon).", "r²SCAN single point with band energies (6 atoms, 160 k-points, bands at 224 k-points): 5 s on 16 vCPUs (AMD EPYC).", "r²SCAN single point with band energies, 3 runs (6 atoms, 160 k-points): from 9 s (bands at 22 k-points) to 13 s (bands at 51 k-points) on 4 vCPUs (Intel Xeon), summing to 32 s.", "r²SCAN+SOC single point with band energies (6 atoms, 100 k-points, with a search for the band edges over many further k-points): 18 s on 16 vCPUs (Intel Xeon).", "Together these used 9.5 vCPU-minutes."]}}